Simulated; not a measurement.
{"formula": "Fe3PdPt12", "space_group": "P4/mmm", "property": "orbital make-up of the electronic states", "method": {"name": "r²SCAN, with Löwdin's projections of the states", "program": "our DFT code", "known_error": "In our tests on 61 crystals, our DFT code and VASP agreed within 0.05 eV on a centre and 1 point on a share nine times in ten, but another choice of orbitals often changes a share by 10 to 60% of itself, and typically moves a centre by 0.1 eV, or by 0.3 for an early metal's d and 0.7 for a metal's p."}, "notes": ["Our DFT code projects the states on free atoms' orbitals, made orthogonal by Löwdin's method, and our own script averages over energy, so counts and shares are approximate.", "A shell's centre is the mean energy of the middle 80% of its filled states, over all its element's atoms, and its marks are the means around their 10% and 90% points. Its count includes its share of the bonds, so a formally empty shell has one too.", "Energies are from the Fermi level, and states are counted down to −12 eV. A shell may have gaps between its marks, so its centre is a mean and needn't be a level. Weight in a distant band can pull a mark far out, and the centre too.", "Densities of states are of both spins, and are converged to about 5%, except beside narrow peaks and in dips. Those at the Fermi level are averaged over about 0.1 eV, so beside a steep edge they take in its tail.", "The rest of the states lies in shells that aren't named, such as most elements' outer s, or in no orbital, as between the atoms. Most metals' empty p shells aren't projected on, so their neighbours' counts and shares take in part of that weight.", "These states are calculated without spin–orbit coupling, which would split Pt 5d.", "The remaining notes are on the crystal's structure and ground state.", "r²SCAN can give a metal moments that are too large, or that the real one lacks, and can choose the wrong order."], "values": {"filled_shells": {"Fe 3d": {"electrons_per_atom": 6.4, "centre_eV": -4.17, "lower_mark_eV": -6.2, "upper_mark_eV": -1.4}, "Pd 4d": {"electrons_per_atom": 9.2, "centre_eV": -2.75, "lower_mark_eV": -5.4, "upper_mark_eV": -0.6}, "Pt 5d": {"electrons_per_atom": 9.0, "centre_eV": -3.6, "lower_mark_eV": -6.2, "upper_mark_eV": -1.0}}, "states_at_the_fermi_level_per_eV_per_atom": 0.69, "mean_states_per_eV_per_atom_in_ranges_from_the_fermi_level": {"−1.5 to 0 eV": 0.98, "−0.3 to 0 eV": 0.76, "0 to 0.3 eV": 0.71, "0 to 1.5 eV": 0.82}, "shares_at_the_fermi_level_percent": {"Pt 5d": 73, "Fe 3d": 11, "Pd 4d": 6, "the rest": 11}, "states_at_the_fermi_level_per_eV_per_atom_of_its_element": {"Fe 3d": 0.39, "Pd 4d": 0.63, "Pt 5d": 0.67}}, "structure": {"cell": {"a": 3.899, "c": 15.588}, "sites": [["Fe", "1a", 0, 0, 0], ["Fe", "2g", 0, 0, 0.2522], ["Pd", "1b", 0, 0, 0.5], ["Pt", "1c", 0.5, 0.5, 0], ["Pt", "1d", 0.5, 0.5, 0.5], ["Pt", "2h", 0.5, 0.5, 0.2472], ["Pt", "4i", 0, 0.5, 0.1239], ["Pt", "4i", 0, 0.5, 0.3699]], "relaxed_in": "r²SCAN", "starting_structure": "a calculated one from the Alexandria database"}, "ground_state": {"method": "r²SCAN", "program": "our DFT code", "energy_above_hull_meV_per_atom": 0, "magnetic_order": "ferromagnetic"}, "notes_on_the_results": {"notes": ["Within 1.5 eV of the Fermi level the density of states, per eV and atom and averaged over about 0.1 eV, is highest (1.33) at the lower end of that range. Within 1.5 eV of the Fermi level it is lowest (0.28) at the upper end of that range."]}, "run_times": {"this_property": ["Our DFT code, r²SCAN single point with density of states (16 atoms, 243 k-points, 1,445-point k-mesh for the density of states, spin-polarised): 50 s on 16 vCPUs (AMD EPYC)."]}}